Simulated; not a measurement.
{"formula": "Ba2CuMo2F14", "space_group": "C2/c", "property": "refractive index and optical absorption", "method": {"name": "r²SCAN+U by independent particles, moved to HSE06's gap, without excitons, local fields, phonons or spin–orbit coupling", "program": "dft", "known_error": "We have no test on magnets, and in our tests on 54 other crystals with direct gaps over 1.2 eV, it missed the refractive index measured below the gap by 3% on average."}, "notes": ["In a magnet one shift for all transitions is crude, and those within an ion's own shell, which colour many such crystals, are missing.", "The onsets share the error of HSE06's gap. In our tests on 44 magnetic insulators of 3d metals, HSE06 missed the measured gap, mostly an edge of absorption, by 0.7 eV on average, and was usually too wide.", "Coordinates of k are in the reciprocal axes of the conventional cell.", "The remaining notes are on the crystal's structure and ground state.", "The gap in r²SCAN+U may be too narrow, but a U on Mo or W can also open a gap in a crystal that is really a metal.", "r²SCAN+U can choose the wrong magnetic order, or give one to a crystal that really has none."], "caution": "The crystal's structure or ground state is in some doubt; see the notes after the results.", "values": {"refractive_index_at_long_wavelengths": 1.61, "electronic_permittivity": 2.59, "refractive_index_at_589_nm": 1.64, "refractive_index_at_589_nm_by_polarisation": {"at 27° from c": 1.63, "at 23° from a": 1.65, "along b": 1.65}, "birefringence_at_long_wavelengths": 0.018, "birefringence_at_589_nm": 0.027, "abbe_number": null, "onset_of_direct_absorption_at_1_per_μm_eV": 2.7, "onset_above_band_gap_eV": 0.14, "onset_of_direct_absorption_at_10_per_μm_eV": 2.83, "direct_absorption_at_589_nm_per_μm": 0, "efficiency_of_an_ideal_solar_cell_0.5_μm_thick_by_direct_absorption_percent": 7.2}, "structure": {"cell": {"a": 14.283, "b": 5.253, "c": 15.427, "beta": 93.82}, "sites": [["Ba", "8f", 0.1823, 0.4318, 0.1236], ["Cu", "4a", 0, 0, 0], ["Mo", "8f", 0.1198, 0.4707, 0.374], ["F", "8f", 0.0061, 0.4337, 0.6591], ["F", "8f", 0.0614, 0.0752, 0.1044], ["F", "8f", 0.077, 0.3094, 0.486], ["F", "8f", 0.1365, 0.1732, 0.3062], ["F", "8f", 0.1415, 0.2252, 0.948], ["F", "8f", 0.1808, 0.3451, 0.7783], ["F", "8f", 0.2502, 0.0929, 0.5791]], "relaxed_in": "r²SCAN+U (U = 2.7 eV on Mo)", "starting_structure": "a calculated one from the Materials Project"}, "ground_state": {"method": "r²SCAN+U", "program": "dft", "energy_above_hull_meV_per_atom": 49, "magnetic_order": "ferrimagnetic", "kind_of_order_is_decided_in_this_method": false}, "notes_on_the_results": {"notes": ["Every transition is moved up by 0.60 eV, which makes the least direct gap 2.56 eV, as in HSE06. That is also its band gap.", "The transition across r²SCAN+U's least direct gap, at the zone-boundary point k = (1, 0, 0), is forbidden or nearly so: its Kane energy 2|p|²/m is under 0.01 eV. No transition at that point up to 3.0 eV higher has a mean Kane energy of 1 eV.", "Some polarisation reaches 1 per μm at 2.67 eV, and each has done so by 4.86 eV. But they don't all reach it at once until 5.39 eV.", "Up to 10 eV, the mean ε₂, smoothed by 0.1 eV, has 5 peaks, of which the lowest in energy and the most prominent are 0.66 at 2.9 eV, 0.69 at 5.5 eV, 1.1 at 6.6 eV and 1.5 at 8.4 eV.", "The mean index rises by 0.0666 from 656 to 486 nm, for an Abbe number of 9.7, which doesn't count, since the crystal absorbs at or near those wavelengths.", "Sunlight (AM1.5G) offers 5.5 mA/cm² above the band gap of 2.56 eV, of which a film 500 nm thick on a mirror, with no reflection at its front, absorbs 3.5. With only the radiative loss of a perfect absorber with that gap, a film's efficiency would be 7.2%.", "The remaining notes are on the crystal's structure and ground state.", "The magnetic order is undecided, since the lowest states are too close to rank with confidence."]}, "run_times": {"this_property": ["HSE06 single point with band energies (38 atoms, 12 k-points, bands at 3 k-points, spin-polarised): 72 s on 32 vCPUs (AMD EPYC).", "r²SCAN+U single point with independent-particle optics (38 atoms, 80 k-points, 40-point k-mesh for the optics, 328 bands, k·p interpolation between the k-points, spin-polarised): 2.4 min on 16 vCPUs (AMD EPYC).", "r²SCAN+U single point with independent-particle optics (38 atoms, 80 k-points, 1 k-point for the optics, 95 empty bands, spin-polarised): 1.9 min on 16 vCPUs (AMD EPYC).", "Together these used 1.8 vCPU-hours."]}}